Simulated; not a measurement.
{"formula": "LaZn2AlSi", "space_group": "Imm2", "property": "electric field gradients and quadrupole couplings", "method": {"name": "r²SCAN", "program": "dft", "known_error": "In our tests on 74 crystals, 83 quadrupole couplings of various elements lay typically 10% from the measured ones, and within 25% four times in five, though small ones can be far off."}, "notes": ["The gradients are for atoms at rest. Vzz is the tensor's principal value of largest size. A coupling is the size of eQVzz/h, for the isotope's tabulated quadrupole moment Q (Stone, IAEA, INDC(NDS)-0833, 2021). A site's number counts its element's sites in the structure's order."], "caution": "Some of these results are doubtful; see the notes after them.", "values": {"sites": {"La": {"Vzz_1e21_V_per_m2": 5.71, "asymmetry": 0.05, "isotope": "139La", "quadrupole_coupling_size_MHz": 28.5, "highest_NQR_line_MHz": 6.1}, "Zn1": {"Vzz_1e21_V_per_m2": 0.91, "asymmetry": 0.16, "isotope": "67Zn", "quadrupole_coupling_size_MHz": 2.68, "highest_NQR_line_MHz": 0.8}, "Zn2": {"Vzz_1e21_V_per_m2": -3.06, "asymmetry": 0.86, "isotope": "67Zn", "quadrupole_coupling_size_MHz": 9.04, "highest_NQR_line_MHz": 2.45}, "Al": {"Vzz_1e21_V_per_m2": -1.92, "asymmetry": 0.84, "Vzz_axis": "along c", "isotope": "27Al", "quadrupole_coupling_size_MHz": 6.79, "highest_NQR_line_MHz": 1.84}, "Si": {"Vzz_1e21_V_per_m2": 0.75, "asymmetry": 0.2}}}, "structure": {"cell": {"a": 4.239, "b": 4.236, "c": 10.611}, "sites": [["La", "2a", 0, 0, 0], ["Zn", "2a", 0, 0, 0.3779], ["Zn", "2b", 0, 0.5, 0.2476], ["Al", "2b", 0, 0.5, 0.7472], ["Si", "2a", 0, 0, 0.6065]], "relaxed_in": "r²SCAN", "starting_structure": "a calculated one from the Alexandria database"}, "ground_state": {"method": "r²SCAN", "program": "dft", "energy_above_hull_meV_per_atom": 3, "magnetic_order": "none"}, "notes_on_the_results": {"notes": ["By Löwdin's projections, Al's p orbital along the axis of Vzz holds 0.90 electrons, and the two across it 0.88 each on average. These counts move charge from anions to cations, so they compare only between sites with like neighbours, and to about 0.03 electron. In our tests an imbalance of under 0.2 electron followed the gradient poorly.", "At La, Zn1, Zn2 and Si, a coarser mesh of k-points may change the gradient by up to a quarter, or by 0.04 × 10²¹ V/m² where it is small.", "Where the asymmetry is near 1, Vzz's sign and axis say little."]}, "run_times": {"this_property": ["r²SCAN single point with electric field gradients (5 atoms, 4,000 k-points): 22 s on 16 vCPUs (AMD EPYC).", "r²SCAN single point with electric field gradients (5 atoms, 1,944 k-points): 36 s on 4 vCPUs (AMD EPYC).", "r²SCAN single point (5 atoms, 864 k-points): 21 s on 4 vCPUs (AMD EPYC).", "Together these used 9.7 vCPU-minutes."]}}